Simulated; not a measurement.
{"formula": "GeS2", "space_group": "I4_1/acd", "property": "surface energy and band edges", "of": {"face": "(1 0 1)", "termination": "S, with S at 0.23 Å and Ge at 0.48 Å beneath it as cut"}, "method": {"name": "r²SCAN+rVV10 on a slab, with HSE06 for the band edges that are marked so", "program": "dft", "known_error": "In our tests on ten faces, ionisation energies were on average 0.4 eV off in HSE06 and 0.8 in r²SCAN, and up to 1.1 and 1.7 too low (MgO), and seven faces' affinities 0.3 and 0.4 eV off on average, and up to 0.9 and 1.2; the surface energy is untested."}, "notes": ["The band edges are the crystal's own, and leave out the face's states in the gap.", "The cut breaks 5.0 Ge–S (2.23 Å) bonds per nm², for the two new faces together.", "The slab is bare and stoichiometric. A learned potential (PET-OMat) chose its cut and starting positions, from which r²SCAN+rVV10 relaxed it, with its middle held. A reconstruction may have been missed.", "The remaining notes are on the crystal's structure and ground state.", "The gap in r²SCAN+rVV10 is typically 20 to 30% too narrow, by our tests."], "caution": "Some of these results are doubtful; see the notes after them.", "values": {"surface_energy_J_per_m2": 0.64, "ionisation_energy_eV": 6.58, "electron_affinity_eV": 4.03, "ionisation_energy_hse06_eV": 7.07, "electron_affinity_hse06_eV": 3.72, "gap_at_face_eV": 1.81, "filled_surface_states_above_valence_top_eV": 0.47, "empty_surface_states_below_conduction_bottom_eV": 0.26, "tensile_surface_stress_averaged_over_directions_N_per_m": 0.0, "outer_atoms_move_out_from_slab_middle_A": {"S": -0.31}}, "structure": {"origin_choice": 2, "cell": {"a": 11.046, "c": 18.837}, "sites": [["Ge", "32g", 0.0943, 0.1247, 0.3109], ["S", "16d", 0, 0.25, 0.0137], ["S", "16e", 0.2125, 0, 0.25], ["S", "32g", 0.0307, 0.0136, 0.8759]], "relaxed_in": "r²SCAN+rVV10", "starting_structure": "a calculated one from the Materials Project", "slab": {"atoms": 144, "thickness_A": 28.6, "surface_cell": {"a": 11.05, "b": 12.24, "gamma": 116.8}}}, "ground_state": {"method": "r²SCAN+rVV10", "program": "dft", "energy_above_hull_meV_per_atom": 0, "magnetic_order": "none"}, "notes_on_the_results": {"notes": ["Relaxing forms new S–S bonds of 2.04 Å.", "It moves S atoms by up to 1.9 Å, so the values are of a face that has rearranged, and may no longer end as it was cut.", "Another cut of this face gives 0.57 J/m²."]}, "run_times": {"this_property": ["The learned potential PET-OMat, first guess at the structure, which DFT may not use (48 atoms): 14 s on 4 vCPUs (AMD EPYC).", "The learned potential PET-OMat, screening and relaxations of candidate slabs, 5 runs: from 96 s (at most 128 atoms, 1 face) to 14 min (at most 200 atoms, 7 faces) on 16 vCPUs (AMD EPYC), summing to 27 min.", "r²SCAN+rVV10 relaxation in a fixed cell, 12 runs (cell with vacuum): from 67 s (96 atoms, 4 k-points, 7 steps) to 5.9 min (144 atoms, 9 k-points, 7 steps) on 16 vCPUs (AMD EPYC), summing to 33 min.", "r²SCAN+rVV10 single point, 27 runs: from 9 s (48 atoms, 16 k-points) to 5.9 min (144 atoms, 20 k-points, cell with vacuum) on 16 vCPUs, summing to 46 min.", "r²SCAN+rVV10 single point with band energies, 6 runs: from 9 s (48 atoms, 2×2×2 k-mesh, bands at 1 k-point) to 7.8 min (144 atoms, 20 k-points, bands at 14 k-points, cell with vacuum) on 16 vCPUs (AMD EPYC), summing to 26 min.", "HSE06 single point with band energies (48 atoms, 9 k-points, bands at 2 k-points): 38 s on 32 vCPUs (AMD EPYC).", "HSE06 single point, 5 runs (96 atoms, cell with vacuum): from 95 s (1 k-point) to 16 min (4 k-points) on 16 vCPUs (AMD EPYC), summing to 40 min.", "Together these used 46 vCPU-hours.", "These runs were for 7 cuts of its faces together."]}}